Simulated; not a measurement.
{"formula": "Gd2RuB6", "space_group": "Pbam", "property": "Bader charges", "method": {"name": "r²SCAN, with Bader's analysis of the density", "program": "our DFT code", "known_error": "In our tests on over 100 crystals, our DFT code's and VASP's mean charges of an element differed by 0.01 e in the median, and by about 0.3 e at most, in perchlorates, where our DFT code's match a calculation with all the electrons."}, "notes": ["Sites are numbered by element in the order of the structure's list, and are given only where an element's atoms differ by 0.05 e or more.", "A Bader charge is not an oxidation state: in a salt it's usually smaller, and in an alloy it also counts how the atoms share the space.", "Our own script averages the atoms' charges, and gives any maximum of the density on a bond between two like atoms of a non-metal or metalloid to those atoms.", "Electrons between the atoms, as in an electride, count as an atom's unless the density has a maximum there.", "The remaining notes are on the crystal's structure and ground state.", "r²SCAN can choose the wrong magnetic order in a metal."], "caution": "The crystal's structure or ground state is in some doubt; see the notes after the results.", "values": {"mean_charges_e": {"Gd": 1.6, "Ru": 0.01, "B": -0.54}, "charges_of_unlike_sites_e": {"Gd1": 1.52, "Gd2": 1.68, "B1": -0.51, "B2": -0.46, "B3": -0.81, "B4": -0.44, "B5": -0.52, "B6": -0.47}, "mean_basin_volumes_Å3": {"Gd": 14.2, "Ru": 14.8, "B": 9.2}}, "structure": {"cell": {"a": 9.217, "b": 11.56, "c": 3.696}, "sites": [["Gd", "4g", 0.0556, 0.1265, 0], ["Gd", "4g", 0.1755, 0.4133, 0], ["Ru", "4g", 0.1383, 0.6786, 0], ["B", "4h", 0.014, 0.287, 0.5], ["B", "4h", 0.0543, 0.5681, 0.5], ["B", "4h", 0.1152, 0.9681, 0.5], ["B", "4h", 0.1334, 0.8135, 0.5], ["B", "4h", 0.21, 0.232, 0.5], ["B", "4h", 0.2464, 0.5801, 0.5]], "relaxed_in": "r²SCAN", "starting_structure": "a calculated one from the Open Quantum Materials Database"}, "ground_state": {"method": "r²SCAN", "program": "our DFT code", "energy_above_hull_meV_per_atom": 0, "magnetic_order": "ferromagnetic", "kind_of_order_is_decided_in_this_method": false}, "notes_on_the_results": {"notes": ["The remaining notes are on the crystal's structure and ground state.", "The magnetic order is undecided, since the lowest states are too close to rank with confidence."]}, "run_times": {"this_property": ["Our DFT code, r²SCAN single point with Bader charges (36 atoms, 216 k-points, spin-polarised): 2.0 min on 16 vCPUs (AMD EPYC)."]}}